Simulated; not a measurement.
{"formula": "Bi2Fe4O9", "space_group": "Pbam", "property": "the gap and the moments in a hybrid functional", "method": {"name": "a hybrid functional, starting from the crystal as relaxed in r²SCAN+U (U = 2.5 eV on Fe)", "program": "dft", "settings": {"hybrid": "r2SCANh"}, "run_in": "r²SCANh", "as_run": ["The DFT code calculated the crystal as relaxed in r²SCAN+U, with no atom moved and in its magnetic order, in r²SCANh, which has 10% exact exchange at every range, with the rest of exchange and correlation from r²SCAN."], "in_general": "Bands and any moments are made self-consistent in the hybrid from the ground state's magnetic order, with atoms held and without spin–orbit coupling. The less a crystal screens, the more exact exchange it needs. In our tests against 125 nonmagnetic solids' measured gaps, HSE06 was mostly nearer where PBE0 gave under 5 eV, which averaged 0.5 too wide. PBE0 was nearer above. Beyond 6.5 eV both fell short. The DFT code gives the levels and the moments, and our own scripts find the band edges among them.", "caveats": ["Spin–orbit coupling, which is left out, may narrow this gap. In our tests on 266 insulators with bismuth, pooled over methods from PBE and r²SCAN to hybrids and G₀W₀, it took 0.45 eV off the gap in the median, and up to 1.7."]}, "notes": ["The DFT code calculated the crystal as relaxed in r²SCAN+U, with no atom moved and in its magnetic order, in r²SCANh, which has 10% exact exchange at every range, with the rest of exchange and correlation from r²SCAN."], "values": {"band_gap_by_r²SCANh_in_eV": 3.02}, "structure": {"cell": {"a": 8.036, "b": 8.462, "c": 6.036}, "sites": [["Bi", "4g", 0.1796, 0.3245, 0], ["Fe", "4e", 0, 0, 0.2592], ["Fe", "4h", 0.1474, 0.6638, 0.5], ["O", "2d", 0, 0.5, 0.5], ["O", "4g", 0.1503, 0.0692, 0], ["O", "4h", 0.134, 0.0931, 0.5], ["O", "8i", 0.1304, 0.7938, 0.2415]], "relaxed_in": "r²SCAN+U (U = 2.5 eV on Fe)", "starting_structure": "a measured one from the Crystallography Open Database"}, "notes_on_the_results": {"notes": ["Band gap (r²SCANh): 3.02 eV, direct. That is in the zone of the magnetic cell, which is twice as large as the crystal's primitive cell and folds its bands. Spin–orbit coupling, which is left out, may narrow this gap. In our tests on 266 insulators with bismuth, pooled over methods from PBE and r²SCAN to hybrids and G₀W₀, it took 0.45 eV off the gap in the median, and up to 1.7. r²SCAN+U's own gap is 2.60 eV, and its least direct gap is 2.61 eV.", "Moments in r²SCANh: Fe1 3.95 (3.95 before), Fe2 3.69 (3.69 before), O4 0.03 to 0.19 (0.02 to 0.18 before) μB, with a net moment of 0.00 μB per formula unit."]}, "run_times": {"this_calculation": ["r²SCANh single point with band energies (60 atoms, 6 k-points, bands at 4 k-points, spin-polarised): 2.0 min on 32 vCPUs (AMD EPYC).", "PBEsol+U single point (60 atoms, 4 k-points, spin-polarised): 26 s on 4 vCPUs (Intel Xeon Platinum 8488C).", "r²SCANh single point (60 atoms, 6 k-points, spin-polarised): 6.0 min on 32 vCPUs (AMD EPYC).", "Together these used 4.3 vCPU-hours."]}}